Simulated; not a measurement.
{"formula": "Zn2MnPd2O8", "space_group": "C2/m", "property": "effective masses", "method": {"name": "r²SCAN without spin–orbit coupling or phonons, as the bare bands' conductivity masses, averaged over each edge's carriers at 300 K", "program": "The DFT code and BoltzTraP2 26.3.1", "known_error": "We have no test on magnets or on bands as narrow as its holes', whose masses depend strongly on the functional, and whose real carriers often hop as small polarons."}, "notes": ["A carrier's mass is the harmonic mean over directions.", "The distance to the next band is the least at one k-point, among the states within 0.1 eV of the edge.", "The masses are averaged over magnetic domains.", "The moments are held in their order, which a real crystal may have lost at 300 K. Another order, even of nearly the same energy, can halve or double a heavy mass.", "The remaining notes are on the crystal's structure and ground state.", "r²SCAN can choose the wrong magnetic order, or give one to a crystal that really has none."], "caution": "Some of these results are doubtful; see the notes after them.", "structure": {"cell": {"a": 9.649, "b": 5.927, "c": 5.028, "beta": 100.17}, "sites": [["Zn", "4i", 0.2981, 0, 0.9238], ["Mn", "2a", 0, 0, 0], ["Pd", "4h", 0, 0.2504, 0.5], ["O", "4i", 0.105, 0, 0.3533], ["O", "4i", 0.3886, 0, 0.6099], ["O", "8j", 0.1176, 0.2223, 0.8734]], "relaxed_in": "r²SCAN", "starting_structure": "a calculated one, made by putting other elements into a structure from the Materials Project or the Crystallography Open Database and relaxing it with the learned potential PET-OMat"}, "values": {"electron_mass_mₑ": 1.3, "electron_masses_by_direction_mₑ": {"at 3° from the normal to the ab plane": 0.71, "along b": 2.1, "at 3° from a": 2.8}, "electron_density_of_states_mass_mₑ": 2.3, "effective_density_of_conduction_states_at_300_K_per_cm3": 8.7e+19, "distance_to_the_next_conduction_band_of_its_spin_eV": 0.1, "hole_mass_mₑ": 4.0, "hole_masses_by_direction_mₑ": {"normal to the ab plane": 1.9, "along a": 6.7, "along b": 14}, "hole_density_of_states_mass_mₑ": 4.9, "effective_density_of_valence_states_at_300_K_per_cm3": 2.8e+20, "distance_to_the_next_valence_band_of_its_spin_eV": 0.01}, "ground_state": {"method": "r²SCAN", "program": "dft", "energy_above_hull_meV_per_atom": 39, "magnetic_order": "antiferromagnetic"}, "notes_on_the_results": {"notes": ["The gap of these bands, 1.31 eV, is well under HSE06's, 2.62, but HSE06 can overstate the gaps of such compounds, so either may be the nearer.", "The magnetic cell is twice as large as the crystal's primitive cell. That folds the bands, so the next band can be the same one, brought from another wavevector.", "The remaining notes are on the crystal's structure and ground state.", "Without a U, the gap in r²SCAN of a compound with moments on an open d shell can be several times too narrow."]}, "run_times": {"this_property": ["r²SCAN single point with band energies, 6 runs (26 atoms, 168 k-points, spin-polarised): from 26 s (bands at 1 k-point) to 83 s (bands at 320 k-points) on 16 vCPUs (AMD EPYC), summing to 6.5 min.", "BoltzTraP2, band interpolation and Boltzmann transport (26 atoms, 18 bands, 622 irreducible k-points): 13 s on 4 vCPUs (Intel Xeon).", "Together these used 1.7 vCPU-hours."]}}